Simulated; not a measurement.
{"formula": "Ba2Cu2F7", "space_group": "P-1", "property": "magnetic ground state among collinear orders", "method": {"name": "r²SCAN+U (U = 3 eV on Cu)", "program": "dft", "known_error": "It can choose the wrong order, or give one to a crystal that really has none, and on three antiferromagnets of divalent Cu in our tests, r²SCAN with a U made the strongest coupling 1.3 to 1.9 times the measured one. Its competing phases and elements may have used any of our builds. Put on one zero, their energies agreed within 0.13 meV per atom in nine of ten, but about one magnetic run in fifty ended in another state."}, "notes": ["The moments are spins alone, and a site's is that within a sphere whose radius is about 0.4 of its atom's shortest bond.", "A label such as F2 counts that element's sites, in the structure's order.", "In our tests on five chlorides and bromides, the gap in r²SCAN with a U was up to 1.5 eV too narrow. We have tested no fluoride, whose gap may be several eV too narrow."], "caution": "Some of these results are doubtful; see the notes after them.", "structure": {"cell": {"a": 5.041, "b": 6.134, "c": 6.679, "alpha": 66.56, "beta": 82.41, "gamma": 82.71}, "sites": [["Ba", "2i", 0.25, 0.6139, 0.2327], ["Cu", "2i", 0.2272, 0.9975, 0.6469], ["F", "1a", 0, 0, 0], ["F", "2i", 0.0542, 0.7777, 0.5577], ["F", "2i", 0.3248, 0.3006, 0.6439], ["F", "2i", 0.4809, 0.7547, 0.828]], "relaxed_in": "r²SCAN+U (U = 3 eV on Cu)", "starting_structure": "a calculated one from the Alexandria database"}, "values": {"magnetic_order": "ferromagnetic", "kind_of_order_is_decided_in_this_method": false, "net_moment_μB_per_formula_unit": 1.0, "magnetisation_T": 0.062, "site_moments_μB": {"Cu": 0.41, "F2": 0.05}, "list_of_orders": [{"order": "spins opposed in all of the Cu–Cu pairs at 3.16 Å, all at 4.97 Å and none at 5.92 Å", "energy_meV_per_magnetic_atom": -0.1}, {"order": "parallel spins", "energy_meV_per_magnetic_atom": 0}, {"order": "spins opposed in all of the Cu–Cu pairs at 3.16 Å, none at 4.97 Å and none at 5.92 Å", "energy_meV_per_magnetic_atom": 0.0}, {"order": "spins opposed in none of the Cu–Cu pairs at 3.16 Å, all at 4.97 Å and none at 5.92 Å", "energy_meV_per_magnetic_atom": 0.0}]}, "ground_state": {"method": "r²SCAN+U", "program": "dft", "energy_above_hull_meV_per_atom": 147}, "notes_on_the_results": {"notes": ["By their coarse meshes of k-points, the list's energies can be several meV off.", "The lowest orders that were compared lie within 1 meV per magnetic atom of each other, so in this method the crystal would order only below about 10 K, if at all, unless other pairs of spins couple more strongly.", "The lowest calculated mixture of competing phases rests on the fitted energy of Cu, with which that metal's compounds are usually off by 0.1 eV for each of its atoms, and seldom by over 0.3. Alloys and other metal-rich compounds of Cu are left out in r²SCAN+U, and one of them might lower the mixture.", "The magnetic order is undecided, since the lowest states are too close to rank with confidence. One of them has opposed spins and no net moment, and the values are for another.", "No state is clearly lower than this one, of those found from 18 collinear starts. The list's distances and energies, per Cu, are from rougher runs with fewer k-points, on the structure relaxed from parallel spins. With the full k-points, and relaxed only where that promised a gain, the best other state lies 0.1 meV per Cu lower. That is so slight that parallel spins are shown by convention. In the rougher runs, an opposed order at +0.7 meV per Cu has a gap in r²SCAN+U that is 0.08 eV wider than parallel spins'. The list leaves out further states, from +0.4 up.", "The electrons with a U may settle in several states, and this is the lowest that a search found in this cell."]}}